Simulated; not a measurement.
{"formula": "HfRuZn11", "space_group": "C2/m", "property": "electric field gradients and quadrupole couplings", "method": {"name": "r²SCAN", "program": "dft", "known_error": "In our tests on 74 crystals, 83 quadrupole couplings of various elements lay typically 10% from the measured ones, and within 25% four times in five, though small ones can be far off."}, "notes": ["The gradients are for atoms at rest. Vzz is the tensor's principal value of largest size. A coupling is the size of eQVzz/h, for the isotope's tabulated quadrupole moment Q (Stone, IAEA, INDC(NDS)-0833, 2021). A site's number counts its element's sites in the structure's order.", "Spin–orbit coupling is left out, which can move the gradients at and beside Hf. In our tests it moved some heavy elements' by next to nothing, and Bi's in Bi₂Se₃ by over half."], "caution": "Some of these results are doubtful; see the notes after them.", "values": {"sites": {"Hf": {"Vzz_1e21_V_per_m2": -17.5, "asymmetry": 0.25, "isotope": "177Hf", "quadrupole_coupling_size_MHz": 1423, "highest_NQR_line_MHz": 303}, "Ru": {"Vzz_1e21_V_per_m2": 2.95, "asymmetry": 0.32, "isotope": "101Ru", "quadrupole_coupling_size_MHz": 32.8, "highest_NQR_line_MHz": 9.65}, "Zn1": {"Vzz_1e21_V_per_m2": -8.48, "asymmetry": 0.44, "Vzz_axis": "towards a neighbouring Ru", "isotope": "67Zn", "quadrupole_coupling_size_MHz": 25.0, "highest_NQR_line_MHz": 7.25}, "Zn2": {"Vzz_1e21_V_per_m2": 1.07, "asymmetry": 0.22, "Vzz_axis": "at 54° to its shortest bond (to Zn)", "isotope": "67Zn", "quadrupole_coupling_size_MHz": 3.17, "highest_NQR_line_MHz": 0.941}, "Zn3": {"Vzz_1e21_V_per_m2": -5.11, "asymmetry": 0.52, "Vzz_axis": "towards a neighbouring Ru", "isotope": "67Zn", "quadrupole_coupling_size_MHz": 15.1, "highest_NQR_line_MHz": 4.32}, "Zn4": {"Vzz_1e21_V_per_m2": -4.7, "asymmetry": 0.91, "Vzz_axis": "towards a neighbouring Ru", "isotope": "67Zn", "quadrupole_coupling_size_MHz": 13.9, "highest_NQR_line_MHz": 3.72}}}, "structure": {"cell": {"a": 5.077, "b": 12.462, "c": 6.449, "beta": 111.34}, "sites": [["Hf", "2a", 0, 0, 0], ["Ru", "2c", 0, 0, 0.5], ["Zn", "2d", 0, 0.5, 0.5], ["Zn", "4e", 0.25, 0.25, 0], ["Zn", "8j", 0.1052, 0.394, 0.2109], ["Zn", "8j", 0.1572, 0.1727, 0.3525]], "relaxed_in": "r²SCAN", "starting_structure": "a calculated one from the Alexandria database"}, "ground_state": {"method": "r²SCAN", "program": "dft", "energy_above_hull_meV_per_atom": 72, "magnetic_order": "none"}, "notes_on_the_results": {"notes": ["At Zn2, a coarser mesh of k-points changes the gradient by 6%.", "At Hf and Ru, a coarser mesh of k-points may change the gradient by up to a quarter, or by 0.04 × 10²¹ V/m² where it is small.", "Where the asymmetry is near 1, Vzz's sign and axis say little."]}, "run_times": {"this_property": ["r²SCAN single point with electric field gradients, 2 runs (13 atoms): 26 s (480 k-points) and 31 s (1,120 k-points) on 16 vCPUs."]}}